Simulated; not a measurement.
{"formula": "K3Mg2PuCl9", "space_group": "P-3m1", "property": "orbital make-up of the electronic states", "method": {"name": "r²SCAN+U (U = 1 eV on Pu), with Löwdin's projections of the states", "program": "dft", "known_error": "We haven't tested it with a U on an f shell, and without a U another choice of orbitals often changes a share by 10 to 60% of itself, and typically moves a centre by 0.1 eV, or by 0.3 for an early metal's d and 0.7 for a metal's p."}, "notes": ["The DFT code projects the states on free atoms' orbitals, made orthogonal by Löwdin's method, and our own script averages over energy, so counts and shares are approximate.", "A shell's centre is the mean energy of the middle 80% of its filled states, over all its element's atoms, and its marks are the means around their 10% and 90% points. Its count includes its share of the bonds, so a formally empty shell has one too.", "Energies are from the valence-band top, and states are counted down to −12 eV, or −17 for K 3p, Pu 6d and Cl 3p. A shell may have gaps between its marks, so its centre is a mean and needn't be a level. Weight in a distant band can pull a mark far out, and the centre too.", "The U lowers the filled states of the shell that it acts on and raises the empty ones, so these figures depend on its size.", "In reality the 5f states of Pu are much changed by spin–orbit coupling and by correlation, which are left out, so their figures are only a rough guide.", "The shares of the highest filled and the lowest empty state are means over any states that are degenerate with them. Those within 0.3 eV can differ, since a flatter band nearby can outweigh that state.", "The d shell of Pu is wide enough to take in part of the neighbours' states, so its weight in the filled states can be too high.", "The remaining notes are on the crystal's structure and ground state.", "In our tests, r²SCAN+U put plutonium's dihalides, Pu₂Cl₅ and Pu₂Br₅ 40 to 110 meV per atom below mixtures of the metal and the trihalide. That is doubtful, since a study of the phase diagram of Pu and PuCl₃ found no lower chloride (Los Alamos report LADC-5728).", "The ground state's two gaps alone don't show whether spin–orbit coupling has inverted the bands.", "With spin–orbit coupling a gap in r²SCAN+U is usually too narrow, unless the bands are inverted, so it needn't be nearer the real one than the gap without.", "r²SCAN+U can choose the wrong magnetic order, or give one to a crystal that really has none."], "caution": "Some of these results are doubtful; see the notes after them.", "structure": {"cell": {"a": 7.204, "c": 9.368}, "sites": [["K", "1a", 0, 0, 0], ["K", "2d", "1/3", "2/3", 0.2756], ["Mg", "2d", "1/3", "2/3", 0.8433], ["Pu", "1b", 0, 0, 0.5], ["Cl", "3e", 0.5, 0, 0], ["Cl", "6i", 0.1716, 0.8284, 0.6954]], "relaxed_in": "r²SCAN+U (U = 1 eV on Pu)", "starting_structure": "a calculated one from the Alexandria database"}, "values": {"filled_shells": {"K 3p": {"electrons_per_atom": 5.9, "centre_eV": -16.51, "lower_mark_eV": -16.6, "upper_mark_eV": -16.4}, "Pu 6d": {"electrons_per_atom": 1.0, "centre_eV": -6.24, "lower_mark_eV": -7.2, "upper_mark_eV": -5.4}, "Pu 5f": {"electrons_per_atom": 6.0, "centre_eV": -0.39, "lower_mark_eV": -1.1, "upper_mark_eV": 0.0}, "Cl 3p": {"electrons_per_atom": 5.7, "centre_eV": -5.95, "lower_mark_eV": -7.3, "upper_mark_eV": -5.0}}, "shares_within_0.3_eV_of_the_valence_band_top_percent": {"Pu 5f": 97, "Cl 3p": 2, "the rest": 2}, "shares_within_0.3_eV_of_the_conduction_band_bottom_percent": {"Pu 6d": 14, "Cl 3p": 4, "the rest": 82}, "shares_of_the_highest_filled_state_percent": {"Pu 5f": 95, "Cl 3p": 3, "the rest": 1}, "shares_of_the_lowest_empty_state_percent": {"Pu 6d": 11, "Cl 3p": 2, "the rest": 87}, "other_spins_edge_below_the_valence_band_top_eV": 4.72, "other_spins_edge_above_the_conduction_band_bottom_eV": 0.2, "top_and_bottom_have_opposite_spins": false}, "ground_state": {"method": "r²SCAN+U", "program": "dft", "energy_above_hull_meV_per_atom": 60, "magnetic_order": "ferromagnetic", "kind_of_order_is_decided_in_this_method": false}, "notes_on_the_results": {"notes": ["The highest energy at which K 3p holds most of the states is −16.35 eV, and the next band begins 7.60 eV above that.", "The rest of the states lies in shells that aren't named, such as most elements' outer s, or in no orbital, as between the atoms. At the conduction-band bottom it is so large that the named shells are a poor description. Most metals' empty p shells aren't projected on, so their neighbours' counts and shares take in part of that weight.", "The remaining notes are on the crystal's structure and ground state.", "The ground state's moments on plutonium are the spins alone, without the orbital moments that spin–orbit coupling brings. The real moments on plutonium, and their order, may be quite different, or they may vanish.", "The magnetic order is undecided, since the lowest states are too close to rank with confidence. The spins lie 7.2 Å or more apart and hardly couple, so they would be paramagnetic at all but the lowest temperatures.", "The gap depends on the order: in r²SCAN+U and on the same k-points, another state, with opposed spins and no net moment, has a gap that is 0.09 eV wider.", "An order of the f orbitals shifts atoms by up to 0.02 Å, which is averaged out in the structure that is given.", "The electrons with a U may settle in several states, and this is the lowest that a search found in this cell."]}, "run_times": {"this_property": ["r²SCAN+U single point with density of states (15 atoms, 75 k-points, 486-point k-mesh for the density of states, spin-polarised): 1.9 min on 16 vCPUs (Intel Xeon)."]}}